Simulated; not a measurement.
{"material": "amorphous B₀.₅Si₀.₅O₀.₇N₀.₇ on GaN", "family": "amorphous insulators on GaN and silicon carbide", "design": {"channel": "GaN", "host": "Si", "guest": "B", "share": 0.5, "nitrogen": 0.5}, "what": "band alignment of amorphous B₀.₅Si₀.₅O₀.₇N₀.₇ on GaN(0001)", "method": "The line-up is the mean of 10 stacks in r²SCAN, and the insulator's edges are the median of 6 vibrating cells in dielectric-dependent PBE0. All were quenched with the learned potential PET-MAD. The channel's edges are HSE06's, with spin–orbit coupling. The code is our DFT code, but for the channel's lattice and spin–orbit shift and the permittivity, which are VASP's. The interfaces are abrupt, with no interlayer. A stack has a gap if r²SCAN gives it over 0.3 eV at its one k-point. The others are averaged in, and the barriers are unsound if they are the majority. The optical permittivity is from r²SCAN in VASP.", "check_against_measurements": {"summary": "Barriers for holes were compared with 18 photoemission values from three groups, mostly of simple oxides on GaN. A change of insulator within one group's values was 0.63 eV off, against 1.03 eV for predicting no change, but among the metal oxides alone it was hardly better than predicting no change. Barriers for electrons failed the same check (1.6 eV off, no better than no change), and oxynitrides, the interface's own dipole and the other properties are unchecked.", "properties": {"barrier for holes": {"bar": "missed, with an error in a change of 0.63 eV, where 0.5 was allowed and predicting no change gives 1.03", "least_change_taken_as_resolved": "0.65 eV"}}, "failed": {"barrier for electrons": "an error in a change of 1.63 eV, against a bar of 0.50 and 1.60 for predicting no change"}}, "known_limit": "Against 12 measured cases on GaN and SiC, ten of this method's conduction edges were within about 0.8 eV, as often high as low. MgO's was about 3 eV too low, and that of an oxide of Al and Ti 1.5 eV too high. So a change in the barrier for electrons between insulators was no better than predicting none.", "caveats": ["By our own rule, a cell is partly crystallised if its cations' strongest Bragg peak is over half a perfect crystal's. Glassy ones have 0.15 to 0.4 of it, and some lie between.", "The hybrid's gaps of these glasses can miss those of real films by about 2 eV either way. Silica's is 9.9 eV against a measured 8.9 (Afanas'ev and Stesmans, 2000), and MgO's barriers on GaN are 2.3 eV for holes and 0.1 for electrons, against a measured 1.2 and 2.8 (Supardan and colleagues, 2019)."], "against_photoemission": "This very pair wasn't compared. In the check's SiO₂ on GaN, the barrier for holes is within 0.1 eV of the median of 2 series of measurements (whose values span 1.2 eV). In the check's Si₃N₄ on GaN, the barrier for holes is 0.53 eV above one group's measured value. Nitrogen moves the valence edge, and this design may miss by another amount.", "percent_of_stacks_with_a_gap": 30.0, "channel_gap_ev": 3.154, "values": {"electron_barrier_ev": null, "hole_barrier_ev": null, "insulator_gap_ev": 6.72, "density_g_cm3": 2.178, "optical_permittivity": 2.746}, "standard_errors_of_sampling": {"electron_barrier_ev": 0.181, "hole_barrier_ev": 0.191, "insulator_gap_ev": 0.138, "density_g_cm3": 0.037, "optical_permittivity": 0.027}, "partly_crystallised_but_counted_with_the_rest": {"stacks": "0 of 10", "cells_of_the_glass": "0 of 6"}, "definitions": "The barrier for holes is the channel's valence edge less the insulator's, and that for electrons is the insulator's conduction edge less the channel's. By our own rule, the glass's valence edge passes over one filled level for every 20 anions, which in oxides usually puts it 0.2 to 0.7 eV under the highest, and with nitrogen can put it further. Its conduction edge passes over up to as many empty levels that are spread over fewer than ten atoms.", "notes_on_the_results": {"why_null": "Most of this design's stacks have no gap, so charge can cross their interfaces and pin the line-up. The mean barriers are left null, as are those of each stack with no gap."}, "run_times": ["r²SCAN and HSE06 on the channel's crystal in our DFT code (4 atoms): 11 s on 16 vCPUs (Intel Xeon).", "melt, quench and vibrations of the glass with PET-MAD, 6 runs (134 atoms): 2,692 to 3,942 s each on 4 vCPUs (AMD EPYC).", "r²SCAN relaxation of the glass in our DFT code, 6 runs (134 atoms): 124 to 502 s each on 16 vCPUs (AMD EPYC, Intel Xeon).", "levels of the glass in our DFT code, once with HSE06 and twice with dielectric-dependent PBE0, 6 runs (134 atoms): 276 to 557 s each on 16 vCPUs (AMD EPYC, Intel Xeon).", "melt and quench of the insulator on the channel with PET-MAD, 10 runs (319 atoms): 770 to 2,719 s each on 16 vCPUs (AMD EPYC, Intel Xeon).", "r²SCAN relaxation of the stack in our DFT code, 10 runs (409 atoms): 427 to 879 s each on 16 vCPUs (Intel Xeon)."]}